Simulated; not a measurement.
{"formula": "K2UPuTe4", "space_group": "P2/m", "property": "electric field gradients and quadrupole couplings", "method": {"name": "r²SCAN+rVV10", "program": "dft", "known_error": "In our tests on 74 crystals, none a known magnet or with a U, 83 quadrupole couplings lay typically 10% from the measured ones, but small ones can be far off, and in four salts with nearly degenerate d orbitals Fe's Mössbauer splittings were mostly 1.6 to 3 times too large."}, "notes": ["The gradients are for atoms at rest. Vzz is the tensor's principal value of largest size. A coupling is the size of eQVzz/h, for the isotope's tabulated quadrupole moment Q (Stone, IAEA, INDC(NDS)-0833, 2021). A site's number counts its element's sites in the structure's order.", "Spin–orbit coupling is left out, which can move the gradients at and beside U, Pu and Te. In our tests it moved some heavy elements' by next to nothing, and Bi's in Bi₂Se₃ by over half.", "The remaining notes are on the crystal's structure and ground state.", "A partly filled 5f shell has several states in r²SCAN, and a calculation can end in one that is up to 0.1 eV per atom above the lowest, with another gap and another ranking of the magnetic orders. In our tests, r²SCAN's volumes for metals with moments on uranium, plutonium or americium ran from 6% too small to 15% too large.", "The ground state's moments on uranium and plutonium are the spins alone, without the orbital moments that spin–orbit coupling brings. The real moments on uranium and plutonium, and their order, may be quite different, and in many such metals they vanish.", "r²SCAN+rVV10 can give a metal moments that are too large, or that the real one lacks, and can choose the wrong order."], "caution": "Some of these results are doubtful; see the notes after them.", "values": {"sites": {"K1": {"Vzz_1e21_V_per_m2": -0.75, "asymmetry": 0.07, "Vzz_axis": "at 50° to its shortest bond (to Te)", "isotope": "39K", "quadrupole_coupling_size_MHz": 1.1, "highest_NQR_line_MHz": 0.548}, "K2": {"Vzz_1e21_V_per_m2": -0.75, "asymmetry": 0.03, "Vzz_axis": "at 50° to its shortest bond (to Te)", "isotope": "39K", "quadrupole_coupling_size_MHz": 1.09, "highest_NQR_line_MHz": 0.547}, "U": {"Vzz_1e21_V_per_m2": null}, "Pu": {"Vzz_1e21_V_per_m2": null}, "Te1": {"Vzz_1e21_V_per_m2": null}, "Te2": {"Vzz_1e21_V_per_m2": null}}}, "structure": {"cell": {"a": 7.917, "b": 4.579, "c": 8.512, "beta": 108.16}, "sites": [["K", "1a", 0, 0, 0], ["K", "1e", 0.5, 0.5, 0], ["U", "1f", 0, 0.5, 0.5], ["Pu", "1g", 0.5, 0, 0.5], ["Te", "2m", 0.2378, 0, 0.7167], ["Te", "2n", 0.2609, 0.5, 0.2842]], "relaxed_in": "r²SCAN+rVV10", "starting_structure": "a calculated one from the Alexandria database"}, "ground_state": {"method": "r²SCAN+rVV10", "program": "dft", "energy_above_hull_meV_per_atom": 0, "magnetic_order": "ferromagnetic", "kind_of_order_is_decided_in_this_method": false}, "notes_on_the_results": {"notes": ["In 10²¹ V/m², Vzz comes out as −2.52 (asymmetry 0.22) at U and −13.5 (asymmetry 0.80) at Pu. That isn't given as a value, since the f shell may be partly filled, and this calculation can't be relied on for which of its orbitals are filled.", "In 10²¹ V/m², Vzz comes out as −1.14 (asymmetry 0.23) at Te1 and −1.86 (asymmetry 0.34) at Te2. That isn't given as a value, since it changes much with the k-points.", "The gradients are those of the magnetic state, whose order, uneven filling of the orbitals or slight distortion can give a site a gradient or an asymmetry that the structure's symmetry forbids. Where it makes a site's atoms differ, the largest is given. Vzz runs from −2.52 to +1.39 at U, from −13.5 to +6.2 at Pu, from −1.14 to −0.83 at Te1 and from −1.86 to −1.20 at Te2. An NQR line leaves out the hyperfine field of that order, which would split it.", "Where the asymmetry is near 1, Vzz's sign and axis say little.", "The remaining notes are on the crystal's structure and ground state.", "The magnetic order is undecided, since the lowest states are too close to rank with confidence.", "A distortion to a lower symmetry shifts atoms by up to 0.01 Å, which is averaged out in the structure that is given.", "DFT can miss strong correlation in the 5f bands of uranium and plutonium, so the real states at the Fermi level may be quite different.", "Spin–orbit coupling takes the ground state's density of states at the Fermi level from 0.27 to 0.35 per eV per atom."]}, "run_times": {"this_property": ["r²SCAN+rVV10 single point with electric field gradients, with its SCF unconverged, 12 runs (16 atoms, spin-polarised): from 8.8 min (168 k-points) to 35 min (324 k-points) on 16 vCPUs, summing to 4.0 h.", "r²SCAN+rVV10 single point with electric field gradients, 6 runs (16 atoms, spin-polarised): from 25 min (168 k-points) to 76 min (324 k-points) on 32 vCPUs, summing to 4.0 h.", "Together these used 192 vCPU-hours."]}}